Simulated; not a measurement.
{"formula": "ScZr6Fe2", "space_group": "C2/m", "property": "altermagnetism and spin splitting", "method": {"name": "r²SCAN", "program": "dft", "known_error": "Its classing of a given order agreed with a second analysis for all 137 antiferromagnets in our tests, so it is as sure as the calculated order and structure."}, "notes": ["The remaining notes are on the crystal's structure and ground state.", "r²SCAN puts the magnetic metals Cr, Fe and Co too low in energy beside many of their compounds, so one that has been made can seem unstable, most of all where that element is among its competing phases.", "r²SCAN can give a metal moments that are too large, or that the real one lacks, and can choose the wrong order."], "structure": {"cell": {"a": 11.005, "b": 3.326, "c": 10.608, "beta": 109.08}, "sites": [["Sc", "2a", 0, 0, 0], ["Zr", "4i", 0.0286, 0, 0.3134], ["Zr", "4i", 0.3037, 0, 0.1265], ["Zr", "4i", 0.3302, 0, 0.4268], ["Fe", "4i", 0.3272, 0, 0.7738]], "relaxed_in": "r²SCAN", "starting_structure": "a calculated one from the Alexandria database"}, "values": {"is_altermagnet": false, "largest_spin_moment_within_a_sphere_μB": 1.61}, "ground_state": {"method": "r²SCAN", "program": "dft", "energy_above_hull_meV_per_atom": 101, "magnetic_order": "antiferromagnetic"}, "notes_on_the_results": {"notes": ["In the calculated order, spins are parallel out to 5.06 Å, and opposed in 2/3 of the Fe–Fe pairs at 5.75 Å and in all at 5.83 Å. The real crystal's pattern can be another.", "It isn't an altermagnet, since a translation takes one spin's atoms to the other's, which makes the two spins' bands the same at every k-point. None of the orders that were searched is one."]}}